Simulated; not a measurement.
{"material": "amorphous SiO₂/largely crystalline HfO₂ with an oxide layer of 75% Dy and 25% Ta", "family": "dipole layers between amorphous silica and largely crystalline hafnia", "design": {"dopant": "Dy", "codopant": "Ta", "share": 25}, "added_cations_1e14_per_cm2": {"Dy": 5.44, "Ta": 1.81}, "method": "Learned potentials made this structure. NEP89 quenched the two films, and PET-MAD relaxed them, and then, with every mass set to 25 u, melted the middle of the stack at 5000 K, held it at 3200 K for 4.5 ps, cooled it to 1400 K in 9 ps and then to 100 K, and relaxed it. r²SCAN in our DFT code at 500 eV (PAW, Γ point, dipole correction) then relaxed it for up to 12 steps, towards 0.12 eV/Å. Atoms tagged 0 stayed where the potentials put them, and those tagged 2 moved as one body. The undoped stacks' and crystalline oxides' values were calculated beforehand in our DFT code, with the same PAW files. A threshold shift is the vacuum step of a blank, which is the same stack with a layer of HfO₂, less this stack's. The learned potential is poor for open 4f shells, so it melted Y in place of Dy, and only the DFT relaxation tells the two apart. There Dy is trivalent, with its 4f electrons held in the core, so their levels are left out of the gap.", "check_against_measurements": "This method missed its check: for six elements, differences between mean shifts were 0.32 V off, where 0.25 was allowed and predicting no change gives 0.44. That supports a large change's direction, and not its size. The other quantities are unchecked. Measured with Dy alone, in other stacks: about −0.25 V from a 1 nm cap, of which an unknown share reached the interface (Van Elshocht et al., Journal of Vacuum Science and Technology B 27, 209, 2009).", "limits": "There is no silicon channel, gate metal or fixed charge, and the layer was put at the interface by hand. The potentials have no explicit long-range electrostatics. PET-MAD's energies favour large dipoles more than r²SCAN's do, so it probably exaggerates differences between layers. The slab's free faces can set its gap. The melt's height is fixed by an assumed volume for each oxide, which the added thickness mostly repeats.", "note": "This is one small glass. Its step scatters from glass to glass by 0.6 to 1.2 V, depending on the layer, so only the mean of many is a prediction. A state's shares are as our DFT code divides it among the atoms, and another division would give other shares.", "caution": "Some of these results are doubtful; see the notes after them.", "zero_of_the_shifts": "The blank only adds HfO₂ to HfO₂, which should shift nothing, yet its vacuum step lies 0.26 ± 0.05 V from that of the stack with no layer, for an unknown cause. So the zero of these shifts is unsure by about that much, and those from the blank were mostly more negative than the measured ones.", "threshold_shift_of_all_cells_V": {"mean": -0.302, "standard_error": 0.072, "cells": 127, "mean_from_the_stack_with_no_layer": -0.039}, "r2SCAN": {"vacuum_step_hafnia_less_silica_eV": -0.394, "slab_gap_eV": 3.683, "highest_filled_state_shares": {"Si": 0.0, "O": 0.95, "Hf": 0.04, "Dy": 0.01, "Ta": 0.0}, "lowest_empty_state_shares": {"Si": 0.02, "O": 0.36, "Hf": 0.1, "Dy": 0.03, "Ta": 0.5}, "threshold_shift_V": -1.134, "largest_force_left_eV_per_angstrom": 0.35, "dopants": {"Dy": {"effective_coordination_number": 5.22, "oxygen_bond_angstrom": 2.262, "share_of_its_oxygens_on_Si": 0.38, "share_of_its_oxygens_on_Hf": 0.65}, "Ta": {"effective_coordination_number": 5.15, "oxygen_bond_angstrom": 1.953, "share_of_its_oxygens_on_Si": 0.36, "share_of_its_oxygens_on_Hf": 0.55}}, "Si_O_Si_bridges": 42, "oxygens_on_one_Si": 12, "O_O_bonds": 0}, "structure_from_the_learned_potentials": {"cell_angstrom": [10.5, 10.5, 29.0], "elements": "Si O O O O O O O O O Si O Si O O Si Si Si O O O O Si O O O O O Si O O Si O O O Si Si O O O O O O O O Si O Si O O Si Si Si O Si Si Si Si O O Si O O Si O O O Si O O Si O O O Hf Hf Hf O O Hf Hf O O O O Hf O O O Hf O O Hf O O O Hf O O Hf Hf Hf O Hf O O O O Hf O Hf O O O Hf Hf O O O O Hf O Hf O Hf O O O O Hf O O O O O O O Hf O O O O Hf Hf Dy O O O O O Dy O O Ta O O Dy Dy Dy O Dy Ta O O O O", "tags": "1011111110001011000010010010010011111100010010001011111110001100110001112112111111112222111212121212212112212222211121222121221212221121112112221111111111111111111111", "positions_angstrom": [[0.177, 3.982, 11.688], [1.604, 3.578, 8.449], [8.325, 9.953, 9.986], [1.417, 3.126, 11.027], [0.04, 4.181, 13.285], [6.796, 9.225, 12.511], [4.28, 9.584, 13.898], [8.106, 4.356, 9.857], [4.968, 7.387, 12.852], [5.848, 6.997, 8.812], [1.526, 3.075, 6.916], [8.261, 9.441, 5.185], [8.244, 2.824, 10.303], [1.726, 1.472, 6.851], [8.366, 5.798, 12.203], [0.589, 6.945, 10.952], [8.939, 3.014, 5.831], [4.393, 4.19, 6.858], [9.164, 0.213, 7.308], [5.529, 4.785, 5.8], [3.958, 3.19, 10.178], [5.599, 0.946, 6.014], [9.341, 0.075, 5.691], [9.887, 8.035, 11.222], [7.541, 5.536, 7.369], [2.897, 3.779, 6.253], [2.568, 1.291, 9.296], [0.413, 10.182, 5.429], [8.28, 0.438, 8.629], [0.145, 5.37, 10.835], [4.138, 5.215, 8.091], [7.196, 8.347, 5.817], [2.856, 2.981, 13.72], [6.133, 5.55, 11.116], [8.936, 1.826, 9.258], [2.382, 2.85, 9.737], [2.124, 8.444, 8.78], [5.011, 2.502, 12.458], [1.435, 9.415, 7.669], [3.192, 10.084, 5.78], [8.231, 4.339, 5.128], [9.319, 2.924, 11.569], [5.116, 2.912, 7.554], [6.744, 0.899, 8.343], [8.14, 6.83, 9.73], [7.1, 5.345, 5.81], [7.702, 2.66, 6.855], [7.386, 6.855, 8.313], [3.299, 7.586, 8.071], [7.171, 6.848, 5.13], [2.093, 2.695, 15.119], [4.303, 6.597, 8.861], [5.12, 2.227, 10.882], [6.726, 2.395, 10.663], [3.718, 0.134, 9.383], [7.727, 5.635, 10.783], [5.659, 8.771, 13.616], [1.708, 10.411, 6.412], [7.702, 8.119, 7.347], [9.097, 1.572, 5.04], [4.293, 3.625, 13.369], [3.996, 5.029, 12.588], [4.488, 10.1, 8.009], [6.295, 1.896, 7.152], [1.106, 7.422, 9.481], [2.877, 9.352, 9.919], [5.653, 8.899, 5.835], [4.717, 10.113, 6.4], [10.487, 3.394, 6.342], [3.093, 1.742, 16.049], [4.79, 6.15, 11.743], [3.902, 6.582, 10.449], [4.779, 5.982, 23.96], [1.237, 6.042, 20.351], [7.459, 7.782, 19.838], [6.218, 9.485, 22.434], [8.48, 1.037, 19.898], [8.093, 3.613, 14.949], [5.742, 2.533, 16.926], [5.216, 0.23, 19.08], [2.408, 7.772, 19.785], [6.321, 8.569, 15.106], [6.546, 2.39, 20.193], [3.232, 7.456, 15.726], [2.338, 5.984, 23.909], [0.968, 2.484, 22.428], [10.03, 9.484, 23.96], [5.103, 0.735, 22.142], [3.616, 7.059, 18.44], [3.779, 3.233, 17.406], [7.362, 5.92, 15.904], [10.352, 7.734, 22.146], [7.232, 9.79, 16.652], [5.104, 7.733, 22.147], [6.442, 5.963, 20.302], [10.354, 4.235, 22.144], [10.395, 9.348, 18.464], [2.338, 2.485, 23.902], [8.353, 0.353, 15.23], [8.884, 4.233, 23.537], [6.221, 2.484, 22.439], [7.456, 4.16, 19.83], [10.03, 5.984, 23.96], [8.939, 5.897, 17.379], [3.59, 9.696, 19.714], [5.104, 4.233, 22.146], [2.379, 0.732, 21.947], [10.261, 6.417, 15.883], [0.969, 5.985, 22.434], [2.338, 9.488, 23.907], [3.632, 4.232, 23.534], [7.589, 2.487, 23.916], [7.632, 4.23, 21.953], [5.116, 9.919, 17.229], [0.776, 4.229, 19.617], [9.83, 9.46, 14.803], [7.631, 0.739, 21.953], [1.297, 2.436, 20.35], [7.63, 7.734, 21.952], [4.779, 9.483, 23.958], [3.632, 0.732, 23.532], [8.802, 6.356, 19.292], [6.218, 5.983, 22.436], [8.854, 9.312, 19.788], [3.633, 7.732, 23.536], [7.588, 9.487, 23.907], [6.233, 9.46, 20.318], [2.382, 4.236, 21.948], [1.111, 9.41, 20.297], [8.883, 7.733, 23.536], [10.032, 2.483, 23.957], [10.352, 0.733, 22.142], [9.144, 3.074, 19.908], [10.486, 4.735, 17.869], [4.779, 2.481, 23.96], [4.944, 4.932, 17.008], [10.261, 0.812, 19.036], [2.039, 0.685, 19.644], [7.589, 5.985, 23.909], [6.995, 8.042, 17.852], [7.307, 0.517, 18.302], [2.381, 7.734, 21.952], [0.968, 9.484, 22.432], [8.884, 0.734, 23.537], [2.706, 8.007, 13.68], [5.32, 3.949, 14.563], [9.017, 8.131, 13.658], [9.252, 9.038, 16.762], [9.488, 0.057, 12.796], [2.496, 4.258, 18.58], [9.009, 5.782, 14.183], [4.795, 0.689, 10.455], [0.674, 1.977, 14.948], [6.546, 4.002, 16.083], [2.328, 4.056, 15.997], [1.685, 10.294, 17.791], [1.807, 6.027, 16.965], [5.169, 7.101, 16.87], [3.057, 10.035, 16.155], [1.322, 9.389, 14.756], [9.337, 2.188, 13.923], [8.616, 9.238, 11.824], [7.645, 4.296, 17.806], [3.747, 1.682, 18.856], [0.98, 7.656, 18.299], [1.581, 7.095, 12.181]]}, "structure_after_r2SCAN": {"cell_angstrom": [10.5, 10.5, 29.0], "elements": "Si O O O O O O O O O Si O Si O O Si Si Si O O O O Si O O O O O Si O O Si O O O Si Si O O O O O O O O Si O Si O O Si Si Si O Si Si Si Si O O Si O O Si O O O Si O O Si O O O Hf Hf Hf O O Hf Hf O O O O Hf O O O Hf O O Hf O O O Hf O O Hf Hf Hf O Hf O O O O Hf O Hf O O O Hf Hf O O O O Hf O Hf O Hf O O O O Hf O O O O O O O Hf O O O O Hf Hf Dy O O O O O Dy O O Ta O O Dy Dy Dy O Dy Ta O O O O", "tags": "1011111110001011000010010010010011111100010010001011111110001100110001112112111111112222111212121212212112212222211121222121221212221121112112221111111111111111111111", "positions_angstrom": [[0.199, 3.985, 11.611], [1.604, 3.578, 8.449], [8.365, 9.938, 9.925], [1.423, 3.094, 10.994], [0.1, 4.202, 13.2], [6.88, 9.223, 12.345], [4.367, 9.634, 13.634], [8.163, 4.371, 9.78], [5.081, 7.365, 12.757], [5.848, 6.997, 8.812], [1.526, 3.075, 6.916], [8.261, 9.441, 5.185], [8.263, 2.842, 10.237], [1.726, 1.472, 6.851], [8.39, 5.848, 12.127], [0.634, 6.912, 10.886], [8.939, 3.014, 5.831], [4.393, 4.19, 6.858], [9.164, 0.213, 7.308], [5.529, 4.785, 5.8], [3.964, 3.173, 10.15], [5.599, 0.946, 6.014], [9.341, 0.075, 5.691], [9.97, 8.034, 11.108], [7.541, 5.536, 7.369], [2.897, 3.779, 6.253], [2.572, 1.269, 9.281], [0.413, 10.182, 5.429], [8.28, 0.438, 8.629], [0.155, 5.351, 10.734], [4.138, 5.215, 8.091], [7.196, 8.347, 5.817], [2.908, 2.943, 13.557], [6.166, 5.491, 11.025], [8.961, 1.831, 9.218], [2.394, 2.828, 9.717], [2.151, 8.434, 8.753], [5.113, 2.474, 12.4], [1.435, 9.415, 7.669], [3.192, 10.084, 5.78], [8.231, 4.339, 5.128], [9.322, 2.957, 11.512], [5.116, 2.912, 7.554], [6.744, 0.899, 8.343], [8.167, 6.846, 9.7], [7.1, 5.345, 5.81], [7.702, 2.66, 6.855], [7.386, 6.855, 8.313], [3.344, 7.607, 8.038], [7.171, 6.848, 5.13], [2.158, 2.67, 14.968], [4.308, 6.599, 8.85], [5.15, 2.22, 10.825], [6.738, 2.42, 10.544], [3.725, 0.119, 9.383], [7.756, 5.63, 10.72], [5.739, 8.803, 13.442], [1.708, 10.411, 6.412], [7.702, 8.119, 7.347], [9.097, 1.572, 5.04], [4.374, 3.575, 13.314], [4.104, 5.004, 12.577], [4.488, 10.1, 8.009], [6.295, 1.896, 7.152], [1.176, 7.356, 9.415], [2.885, 9.333, 9.914], [5.653, 8.899, 5.835], [4.717, 10.113, 6.4], [10.487, 3.394, 6.342], [3.224, 1.761, 15.861], [4.854, 6.116, 11.694], [3.916, 6.556, 10.435], [5.065, 6.082, 23.735], [1.505, 6.167, 20.132], [7.684, 8.003, 19.614], [6.504, 9.586, 22.208], [8.716, 1.084, 19.683], [8.184, 3.703, 14.815], [5.968, 2.714, 16.976], [5.427, 0.446, 18.874], [2.767, 7.9, 19.565], [6.4, 8.656, 14.927], [6.681, 2.41, 19.968], [3.384, 7.561, 15.555], [2.623, 6.084, 23.684], [1.254, 2.585, 22.203], [10.316, 9.584, 23.735], [5.389, 0.835, 21.917], [4.042, 7.151, 18.326], [3.93, 3.297, 17.166], [7.504, 6.047, 15.674], [10.638, 7.835, 21.92], [7.368, 9.896, 16.463], [5.39, 7.833, 21.921], [6.96, 6.086, 20.031], [10.639, 4.335, 21.919], [10.554, 9.253, 18.376], [2.623, 2.585, 23.676], [8.48, 0.453, 15.056], [9.17, 4.333, 23.312], [6.507, 2.584, 22.213], [7.607, 4.135, 19.614], [10.316, 6.084, 23.734], [9.145, 6.183, 17.162], [3.806, 9.841, 19.446], [5.389, 4.333, 21.92], [2.665, 0.832, 21.721], [10.462, 6.526, 15.693], [1.255, 6.085, 22.209], [2.624, 9.588, 23.681], [3.917, 4.332, 23.309], [7.874, 2.587, 23.691], [7.917, 4.33, 21.728], [5.305, 10.125, 17.02], [1.045, 4.359, 19.437], [10.013, 9.579, 14.673], [7.917, 0.84, 21.728], [1.494, 2.53, 20.112], [7.916, 7.834, 21.727], [5.064, 9.583, 23.732], [3.917, 0.832, 23.306], [9.388, 7.302, 18.755], [6.504, 6.083, 22.21], [9.058, 9.531, 19.796], [3.918, 7.833, 23.31], [7.874, 9.588, 23.681], [6.449, 9.602, 20.078], [2.667, 4.336, 21.722], [1.35, 9.462, 20.086], [9.169, 7.834, 23.311], [10.318, 2.583, 23.732], [10.638, 0.834, 21.917], [9.319, 3.174, 19.661], [10.614, 5.009, 17.808], [5.065, 2.582, 23.735], [5.043, 5.057, 16.741], [10.469, 0.824, 18.812], [2.171, 0.765, 19.37], [7.874, 6.085, 23.683], [7.133, 8.154, 17.629], [7.524, 0.602, 18.089], [2.667, 7.834, 21.726], [1.254, 9.584, 22.207], [9.17, 0.834, 23.311], [2.804, 8.067, 13.518], [5.377, 3.819, 14.543], [9.154, 8.216, 13.571], [9.436, 9.13, 16.577], [9.591, 0.114, 12.65], [2.693, 4.396, 18.325], [9.158, 5.821, 14.051], [4.811, 0.676, 10.435], [0.74, 1.936, 14.82], [6.695, 4.144, 15.983], [2.369, 4.054, 15.809], [1.8, 10.344, 17.574], [2.015, 6.098, 16.759], [5.374, 7.201, 16.616], [3.207, 10.037, 16.03], [1.49, 9.46, 14.565], [9.386, 2.221, 13.822], [8.72, 9.242, 11.76], [7.835, 4.598, 17.666], [3.873, 1.807, 18.612], [1.448, 7.804, 18.025], [1.596, 7.02, 12.141]]}, "notes_on_the_results": {"known_limit": "Where our DFT code holds a lanthanide's 4f shell in the core, it uses pslibrary's PAW files with an added f projector. That projector was set by agreement with VASP, so a repeat in VASP isn't wholly independent. "}, "run_times": ["melt and quench of 2 cells with the learned potential PET-MAD, 64 runs (166 atoms): 2,088 to 6,981 s each on 4 vCPUs (AMD EPYC, Intel Xeon).", "r²SCAN relaxation in our DFT code, 127 runs (166 atoms): 126 to 1,321 s each on 16 vCPUs (AMD EPYC, Intel Xeon).", "HSE06 single point in our DFT code, 4 runs (166 atoms): 553 to 970 s each on 16 vCPUs (AMD EPYC, Intel Xeon)."]}